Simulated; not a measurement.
{"formula": "RbK2ScV2O8", "space_group": "P-3m1", "property": "orbital make-up of the electronic states", "method": {"name": "r²SCAN, with Löwdin's projections of the states", "program": "our DFT code", "known_error": "In our tests on 61 crystals, our DFT code and VASP agreed within 0.05 eV on a centre and 1 point on a share nine times in ten, but another choice of orbitals often changes a share by 10 to 60% of itself, and typically moves a centre by 0.1 eV, or by 0.3 for an early metal's d and 0.7 for a metal's p."}, "notes": ["Our DFT code projects the states on free atoms' orbitals, made orthogonal by Löwdin's method, and our own script averages over energy, so counts and shares are approximate.", "A shell's centre is the mean energy of the middle 80% of its filled states, over all its element's atoms, and its marks are the means around their 10% and 90% points. Its count includes its share of the bonds, so a formally empty shell has one too.", "What a shell has below the lowest energy that is counted, as in the 2s bands of N, O and F, is left out, so its count can be short.", "Energies are from the valence-band top, and states are counted down to −12 eV, or −17 for Rb 4p and K 3p. A shell may have gaps between its marks, so its centre is a mean and needn't be a level. Weight in a distant band can pull a mark far out, and the centre too.", "The shares of the highest filled and the lowest empty state are means over any states that are degenerate with them. Those within 0.3 eV can differ, since a flatter band nearby can outweigh that state.", "The rest of the states lies in shells that aren't named, such as most elements' outer s, or in no orbital, as between the atoms. Most metals' empty p shells aren't projected on, so their neighbours' counts and shares take in part of that weight.", "The d shell of Sc is wide enough to take in part of the neighbours' states, so its weight in the filled states can be too high.", "These states are calculated without spin–orbit coupling, which would split Rb 4p.", "The remaining notes are on the crystal's structure and ground state.", "In a chromate or an alkali metal's vanadate, the gap in r²SCAN can be too wide, as four were by 15 to 23% in our tests."], "structure": {"cell": {"a": 5.773, "c": 7.53}, "sites": [["Rb", "1a", 0, 0, 0], ["K", "2d", "1/3", "2/3", 0.3104], ["Sc", "1b", 0, 0, 0.5], ["V", "2d", "1/3", "2/3", 0.7441], ["O", "2d", "1/3", "2/3", 0.963], ["O", "6i", 0.1708, 0.8292, 0.6639]], "relaxed_in": "r²SCAN", "starting_structure": "a calculated one from the Materials Project"}, "values": {"filled_shells": {"Rb 4p": {"electrons_per_atom": 6.0, "centre_eV": -8.46, "lower_mark_eV": -8.5, "upper_mark_eV": -8.4}, "K 3p": {"electrons_per_atom": 6.0, "centre_eV": -11.34, "lower_mark_eV": -11.4, "upper_mark_eV": -11.3}, "Sc 3d": {"electrons_per_atom": 1.2, "centre_eV": -2.66, "lower_mark_eV": -3.4, "upper_mark_eV": -1.1}, "V 3d": {"electrons_per_atom": 3.0, "centre_eV": -2.87, "lower_mark_eV": -3.5, "upper_mark_eV": -2.1}, "O 2p": {"electrons_per_atom": 4.9, "centre_eV": -1.81, "lower_mark_eV": -3.3, "upper_mark_eV": -0.3}}, "shares_within_0.3_eV_of_the_valence_band_top_percent": {"O 2p": 98, "V 3d": 1, "the rest": 1}, "shares_within_0.3_eV_of_the_conduction_band_bottom_percent": {"V 3d": 60, "Sc 3d": 21, "O 2p": 16, "the rest": 4}, "shares_of_the_highest_filled_state_percent": {"O 2p": 99, "the rest": 1}, "shares_of_the_lowest_empty_state_percent": {"V 3d": 61, "Sc 3d": 23, "O 2p": 12, "the rest": 4}}, "ground_state": {"method": "r²SCAN", "program": "our DFT code", "energy_above_hull_meV_per_atom": 0, "magnetic_order": "none"}, "notes_on_the_results": {"notes": ["The highest energy at which Rb 4p holds most of the states is −8.41 eV, and the next band begins 4.65 eV above that. The highest energy at which K 3p holds most of the states is −11.26 eV, and the next band begins 2.75 eV above that."]}, "run_times": {"this_property": ["Our DFT code, r²SCAN single point with density of states (14 atoms, 100 k-points, 968-point k-mesh for the density of states): 8 s on 16 vCPUs (AMD EPYC)."]}}